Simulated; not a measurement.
{"formula": "Sr3Mg2Bi4", "space_group": "C2/m", "property": "orbital make-up of the electronic states", "method": {"name": "r²SCAN+rVV10, with Löwdin's projections of the states", "program": "our DFT code", "known_error": "In our tests on 61 crystals, our DFT code and VASP agreed within 0.05 eV on a centre and 1 point on a share nine times in ten, but another choice of orbitals often changes a share by 10 to 60% of itself, and typically moves a centre by 0.1 eV, or by 0.3 for an early metal's d and 0.7 for a metal's p."}, "notes": ["Our DFT code projects the states on free atoms' orbitals, made orthogonal by Löwdin's method, and our own script averages over energy, so counts and shares are approximate.", "A shell's centre is the mean energy of the middle 80% of its filled states, over all its element's atoms, and its marks are the means around their 10% and 90% points. Its count includes its share of the bonds, so a formally empty shell has one too.", "Energies are from the Fermi level, and states are counted down to −17 eV. A shell may have gaps between its marks, so its centre is a mean and needn't be a level. Weight in a distant band can pull a mark far out, and the centre too.", "Densities of states are of both spins, and are converged to about 5%, except beside narrow peaks and in dips. Those at the Fermi level are averaged over about 0.1 eV, so beside a steep edge they take in its tail.", "The rest of the states lies in shells that aren't named, such as most elements' outer s, or in no orbital, as between the atoms. Most metals' empty p shells aren't projected on, so their neighbours' counts and shares take in part of that weight.", "The empty d shell of Sr is projected on for the shares, and not for the counts.", "The d shell of Sr is wide enough to take in part of the neighbours' states, so its weight at the Fermi level can be too high.", "These states are calculated without spin–orbit coupling, which would split Bi 6p."], "structure": {"cell": {"a": 17.382, "b": 4.798, "c": 7.758, "beta": 112.01}, "sites": [["Sr", "2a", 0, 0, 0], ["Sr", "4i", 0.1379, 0, 0.5753], ["Mg", "4i", 0.3242, 0, 0.0195], ["Bi", "4i", 0.2097, 0, 0.2175], ["Bi", "4i", 0.4987, 0, 0.3028]], "relaxed_in": "r²SCAN+rVV10", "starting_structure": "a calculated one from the Alexandria database"}, "values": {"filled_shells": {"Bi 6s": {"electrons_per_atom": 1.8, "centre_eV": -10.4, "lower_mark_eV": -11.4, "upper_mark_eV": -8.8}, "Bi 6p": {"electrons_per_atom": 4.6, "centre_eV": -1.83, "lower_mark_eV": -3.5, "upper_mark_eV": -0.6}}, "states_at_the_fermi_level_per_eV_per_atom": 0.17, "mean_states_per_eV_per_atom_in_ranges_from_the_fermi_level": {"−1.5 to 0 eV": 0.65, "−0.3 to 0 eV": 0.27, "0 to 0.3 eV": 0.13, "0 to 1.5 eV": 0.13}, "shares_at_the_fermi_level_percent": {"Bi 6p": 70, "Sr 4d": 22, "Bi 6s": 2, "the rest": 6}, "states_at_the_fermi_level_per_eV_per_atom_of_its_element": {"Sr 4d": 0.11, "Bi 6s": 0.009, "Bi 6p": 0.28}}, "ground_state": {"method": "r²SCAN+rVV10", "program": "our DFT code", "energy_above_hull_meV_per_atom": 25, "magnetic_order": "none"}, "notes_on_the_results": {"notes": ["Within 1.5 eV of the Fermi level the density of states, per eV and atom and averaged over about 0.1 eV, is highest (1.01) at the lower end of that range. Within 1.5 eV of the Fermi level it is lowest (0.11) at +1.00 eV."]}, "run_times": {"this_property": ["Our DFT code, r²SCAN+rVV10 single point with density of states, 2 runs (9 atoms, 320 k-points, 1,764-point k-mesh for the density of states): 60 to 61 s each on 16 vCPUs (AMD EPYC).", "Of these, the runs added for the analysis of the shells (methods run: r²SCAN+rVV10) used 16 vCPU-minutes.", "Of these, the runs added for the analysis of the Fermi level (methods run: r²SCAN+rVV10) used 16 vCPU-minutes.", "A calculation may also rest on runs that weren't added for it."]}}